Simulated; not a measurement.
{"formula": "K2SrPaSe4", "space_group": "P2/m", "property": "magnetic ordering temperature, exchange couplings and magnons", "method": {"name": "r²SCAN linear response, with a classical Monte Carlo", "program": "The DFT code and UppASD 6.0.2", "known_error": "Our tests had too few crystals with such spins to give its error."}, "notes": ["The spins are turned slightly, with all the electrons free to relax, and the energy is mapped on E = −Σ J e·e over pairs of unit vectors, so a positive J favours parallel spins.", "The response is on a k-mesh of 60 points, with 172 empty bands and a smearing of 0.05 eV.", "The Curie–Weiss temperature is much rougher than an ordering temperature, and can have the wrong sign where couplings compete.", "With the same couplings, quantum spins S would have mean-field and Curie–Weiss temperatures (S + 1)/S times as large as these classical ones.", "The remaining notes are on the crystal's structure and ground state.", "Few compounds of Pa have been made, so a missing competing phase is likelier than usual.", "A partly filled 5f shell has several states in r²SCAN, and a calculation can end in one that is up to 0.1 eV per atom above the lowest, with another gap and another ranking of the magnetic orders.", "r²SCAN puts the filled 5f levels of protactinium too high and the empty ones too low, so the real gap may be much wider than r²SCAN's.", "With spin–orbit coupling a gap in r²SCAN+rVV10 is usually too narrow, so it needn't be nearer the real one than the gap without.", "r²SCAN+rVV10 can choose the wrong magnetic order, or give one to a crystal that really has none."], "caution": "Some of these results are doubtful; see the notes after them.", "structure": {"cell": {"a": 7.577, "b": 4.361, "c": 7.93, "beta": 108.33}, "sites": [["K", "1a", 0, 0, 0], ["K", "1e", 0.5, 0.5, 0], ["Sr", "1f", 0, 0.5, 0.5], ["Pa", "1g", 0.5, 0, 0.5], ["Se", "2m", 0.2616, 0, 0.7143], ["Se", "2n", 0.28, 0.5, 0.2888]], "relaxed_in": "r²SCAN+rVV10", "starting_structure": "a calculated one from the Alexandria database"}, "values": {"neel_temperature_K": null}, "ground_state": {"method": "r²SCAN+rVV10", "program": "dft", "energy_above_hull_meV_per_atom": 9, "magnetic_order": "antiferromagnetic"}, "notes_on_the_results": {"notes": ["Because of the f moments of Pa, none of the figures below is given as a value.", "In this calculation it is an insulator. Its spins are Pa 1.01 μB, with what they induce around them. Spin–orbit coupling is left out, and the functional describes the f moments of Pa badly, so what follows may be far from the truth.", "The chief couplings in meV, each with the first atom's number of such neighbours and how their spins lie: Pa–Pa −0.49 (2 at 4.36 Å, opposed), +0.18 (2 at 7.58 Å, parallel), +0.04 (2 at 7.93 Å, parallel), −0.07 (2 at 8.72 Å, parallel), −0.05 (4 at 8.74 Å, opposed).", "All of one atom's couplings add up to: Pa +1.50 meV. In such a sum each counts as positive where it favours this order. The model fades them out between 7 and 14 Å, and each sum is of the faded ones, though the chief couplings are given whole. In the model, parallel spins lie 1.2 meV per spin above this order, with the structure held.", "In the model this order is stable against every small turn, so no spiral, canting or other order lies lower.", "In a classical Monte Carlo (UppASD) it orders at 3.5 K, against 5.8 K in mean field. The Curie–Weiss temperature is −3.4 K for these classical spins.", "Magnons, by UppASD's linear spin-wave theory without anisotropy: their band is 3.8 meV wide, and long waves travel at 1.8 km/s in the fastest direction and 0.84 in the slowest.", "In our tests this response put near neighbours' couplings up to about 4 meV too far in favour of the order that it started from. With couplings as weak as these, that can decide whether the order is stable, and raise its temperature and its magnons' energies and speeds.", "The remaining notes are on the crystal's structure and ground state.", "The ground state's moments on protactinium are the spins alone, without the orbital moments that spin–orbit coupling brings. The real moments on protactinium, and their order, may be quite different, or they may vanish."]}, "run_times": {"this_property": ["r²SCAN single point (16 atoms, 36 k-points, spin-polarised, light settings): 13 s on 16 vCPUs (Intel Xeon).", "r²SCAN single point with exchange couplings (16 atoms, 60 k-points, spin-polarised): 7.4 min on 32 vCPUs (Intel Xeon).", "UppASD, classical Heisenberg Monte Carlo temperature scan with the model's ground state and spin waves (2 spins and 42 couplings per cell, supercells of some thousands of spins): 19 s on 16 vCPUs (AMD EPYC).", "Together these used 4.1 vCPU-hours."]}}